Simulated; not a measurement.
{"formula": "ErCuSn", "space_group": "P6_3/mmc", "property": "orbital make-up of the electronic states", "method": {"name": "r²SCAN, with Löwdin's projections of the states", "program": "our DFT code", "known_error": "In our tests on 61 crystals, our DFT code and VASP agreed within 0.05 eV on a centre and 1 point on a share nine times in ten, but another choice of orbitals often changes a share by 10 to 60% of itself, and typically moves a centre by 0.1 eV, or by 0.3 for an early metal's d and 0.7 for a metal's p."}, "notes": ["Our DFT code projects the states on free atoms' orbitals, made orthogonal by Löwdin's method, and our own script averages over energy, so counts and shares are approximate.", "A shell's centre is the mean energy of the middle 80% of its filled states, over all its element's atoms, and its marks are the means around their 10% and 90% points. Its count includes its share of the bonds, so a formally empty shell has one too.", "Energies are from the Fermi level, and states are counted down to −12 eV, or −17 for Er 5d, Sn 5s and Sn 5p. A shell may have gaps between its marks, so its centre is a mean and needn't be a level. Weight in a distant band can pull a mark far out, and the centre too.", "Densities of states are of both spins, and are converged to about 5%, except beside narrow peaks and in dips. Those at the Fermi level are averaged over about 0.1 eV, so beside a steep edge they take in its tail.", "The rest of the states lies in shells that aren't named, such as most elements' outer s, or in no orbital, as between the atoms. Most metals' empty p shells aren't projected on, so their neighbours' counts and shares take in part of that weight.", "The d shell of Er is wide enough to take in part of the neighbours' states, so its weight in the filled states and at the Fermi level can be too high.", "These states are calculated without spin–orbit coupling, which would split Sn 5p.", "The remaining notes are on the crystal's structure and ground state.", "A real form can lie above another if it is made at high pressure or temperature. DFT can also misrank two forms, as r²SCAN puts rutile above anatase, and hcp Co above bcc.", "Er is calculated as trivalent, with its 4f electrons held in the core, so their moment and levels are left out. Its PAW file is pslibrary's, regenerated with an added f projector that was set by agreement with VASP.", "The ground state's values with spin–orbit coupling are our DFT code's without it, plus the changes that VASP finds in r²SCAN, since our DFT code can't add it with our PAW files that hold 4f electrons in the core."], "structure": {"cell": {"a": 4.456, "c": 7.363}, "sites": [["Er", "2a", 0, 0, 0], ["Cu", "2c", "1/3", "2/3", 0.25], ["Sn", "2d", "1/3", "2/3", 0.75]], "relaxed_in": "r²SCAN", "starting_structure": "a calculated one from the Materials Project"}, "values": {"filled_shells": {"Er 5d": {"electrons_per_atom": 2.2, "centre_eV": -2.56, "lower_mark_eV": -6.9, "upper_mark_eV": -0.5}, "Cu 3d": {"electrons_per_atom": 9.7, "centre_eV": -3.28, "lower_mark_eV": -3.9, "upper_mark_eV": -2.5}, "Sn 5s": {"electrons_per_atom": 1.3, "centre_eV": -8.07, "lower_mark_eV": -9.2, "upper_mark_eV": -4.4}, "Sn 5p": {"electrons_per_atom": 3.4, "centre_eV": -2.71, "lower_mark_eV": -5.0, "upper_mark_eV": -0.8}}, "states_at_the_fermi_level_per_eV_per_atom": 0.28, "mean_states_per_eV_per_atom_in_ranges_from_the_fermi_level": {"−1.5 to 0 eV": 0.5, "−0.3 to 0 eV": 0.26, "0 to 0.3 eV": 0.33, "0 to 1.5 eV": 0.41}, "shares_at_the_fermi_level_percent": {"Er 5d": 62, "Sn 5p": 18, "Cu 3d": 10, "Sn 5s": 1, "the rest": 8}, "states_at_the_fermi_level_per_eV_per_atom_of_its_element": {"Er 5d": 0.53, "Cu 3d": 0.086, "Sn 5s": 0.008, "Sn 5p": 0.16}}, "ground_state": {"method": "r²SCAN", "program": "our DFT code", "energy_above_hull_meV_per_atom": 80, "magnetic_order_without_4f_moments": "none"}, "notes_on_the_results": {"notes": ["Within 1.5 eV of the Fermi level the density of states, per eV and atom and averaged over about 0.1 eV, is highest (0.67) at −0.60 eV. Within 1.5 eV of the Fermi level it is lowest (0.25) at −0.25 eV.", "The remaining notes are on the crystal's structure and ground state.", "The crystal lies 80 meV per atom above another structure of this formula, one built by analogy with a form of ErAuSn, in space group F-43m."]}, "run_times": {"this_property": ["Our DFT code, r²SCAN single point with density of states (6 atoms, 405 k-points, 2,601-point k-mesh for the density of states): 20 s on 4 vCPUs (AMD EPYC)."]}}